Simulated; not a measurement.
{"formula": "AgInTe2", "space_group": "I-42d", "property": "point defect", "of": {"defect": "In on Ag's site"}, "method": {"name": "HSE06 supercell at one k-point, with the atoms held where r²SCAN+rVV10 left them after a search in PBEsol, and corrected for its size", "program": "VASP 6.6.1, with our DFT code for the band gap and the permittivities, and pydefect 0.10.1 for the correction", "known_error": "This sort of defect wasn't checked systematically, but donors' levels deeper than 0.1 eV were 0.3 eV from measured ones on average, and anion vacancies' 0.5 eV."}, "notes": ["Charges from +2 to 0 were calculated, in a supercell of 48 atoms whose images lie 12.1 Å apart. There, at one mean-value k-point, away from Γ, VASP relaxed nine defect structures with PBEsol, and then, with r²SCAN+rVV10, the best at each charge that the defect held. A relaxation stops, often at its first step in the second functional, once it is predicted to gain under 4 meV more in the first or 8 meV in the second, and that gain is counted. One that runs out of steps may have up to 50 meV left. The size correction (after Kumagai and Oba) uses a static permittivity of 11.9 to 12.6 by axis.", "The remaining notes are on the crystal's structure and ground state.", "r²SCAN+rVV10 puts Cu's and Ag's filled d levels too high, so such a compound's gap is typically 0.6 to 1.1 eV too narrow, and can close.", "With spin–orbit coupling a gap in r²SCAN+rVV10 is usually too narrow, so it needn't be nearer the real one than the gap without."], "caution": "Some of these results are doubtful; see the notes after them.", "structure": {"cell": {"a": 6.476, "c": 12.758}, "sites": [["Ag", "4a", 0, 0, 0], ["In", "4b", 0, 0, 0.5], ["Te", "8d", 0.2457, 0.25, 0.125]], "relaxed_in": "r²SCAN+rVV10", "starting_structure": "a measured one from the Crystallography Open Database"}, "values": {"host_band_gap_eV": 0.99, "stable_charges": [2, 0], "further_charges_may_be_stable": true, "transition_levels": [{"charges": "+2/0", "above_valence_band_eV": 0.89, "below_conduction_band_eV": 0.1}]}, "ground_state": {"method": "r²SCAN+rVV10", "program": "our DFT code", "energy_above_hull_meV_per_atom": 0, "magnetic_order": "none"}, "notes_on_the_results": {"notes": ["VASP then ran HSE06 on four of the defect's structures and on the perfect cell, with the atoms held. Those are the states that were stable in r²SCAN or might become so, and the hybrid hasn't tested any other charge. The valence-band top is the perfect cell's highest level, moved by r²SCAN's step from its k-point to the true top, and the gap of 1.0 eV is HSE06's by our DFT code. These values leave out spin–orbit coupling, which narrows the ground state's gap by 0.19 eV.", "As the Fermi level rises through the gap, the defect's charge goes from +2 to 0. (+2/0) lies 0.89 eV above the valence-band top and 0.10 eV below the conduction-band bottom. It takes more than one electron at once, but there the charge +1 lies 0.06 eV higher, so near that a negative U isn't shown. No negative state was found to be stable in the gap.", "Counting from the valence-band top, the study from r²SCAN+rVV10's energies, in the same gap, has (+2/0) at 0.81 eV.", "At a charge of +2, it has 4 Te at 2.82 Å, where Ag had 4 Te at 2.77 Å. At a charge of 0, it has 3 Te at 2.97 to 3.06 Å, 1 Ag at 3.03 Å and 2 In at 3.31 Å, where Ag had 4 Te at 2.77 Å, and lies 2.0 Å off the site.", "No run was made at a negative charge, since the search stops where PBEsol shows no level of the defect's own for more electrons, so such a state isn't ruled out.", "At a charge of 0 it has moved so far that it is really an interstitial beside a vacancy. Places off the site weren't searched at a charge of +2, and so small an ion may lie lower at one. Only the nearest neighbours are listed, so longer bonds may be left out."]}, "run_times": {"this_property": ["Our DFT code, r²SCAN single point, 2 runs (8 atoms): 7 s (32 k-points) and 9 s (147 k-points) on 4 vCPUs (Intel Xeon 6975P-C).", "Our DFT code, r²SCAN single point with band energies, 3 runs (8 atoms): from 8 s (5×5×5 k-mesh, bands at 3 k-points) to 17 s (5×5×5 k-mesh, bands at 61 k-points) on 4 vCPUs, summing to 37 s.", "Our DFT code, HSE06 single point, 2 runs (8 atoms, 75 k-points): 43 to 45 s each on 16 vCPUs (AMD EPYC).", "Our DFT code, r²SCAN DFPT Γ-point phonons, permittivity and Born charges with their ground state (8 atoms, 147 k-points, 147-point k-mesh for the density and further k-points of its own for the field's response): 68 s on 16 vCPUs (AMD EPYC).", "pydefect, finite-size charge corrections, 16 runs: 2 to 3 s each on 4 vCPUs (AMD EPYC), summing to 37 s.", "Its runs, timed or not, include those on the perfect crystal, and the semilocal search for the defect's structures."]}}